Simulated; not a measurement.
{"material": "amorphous Sc₀.₆Y₀.₄O₀.₉₁N₀.₃₉ on GaN", "family": "amorphous insulators on GaN and silicon carbide", "design": {"channel": "GaN", "host": "Sc", "guest": "Y", "share": 0.4, "nitrogen": 0.3}, "what": "one cell of amorphous Sc₀.₆Y₀.₄O₀.₉₁N₀.₃₉", "formula": "Sc27Y18N17O42", "method": "Quenched from the melt with the learned potential PET-MAD, which also gave the vibrations, and relaxed with its cell in r²SCAN (our DFT code). The gap with vibrations is from one snapshot, so its difference from the gap at rest is noisy. A gap is at Γ. It passes over one filled level for every 20 anions, and up to as many empty ones that are spread over fewer than ten atoms. The optical permittivity is from r²SCAN in VASP.", "check_against_measurements": {"summary": "Barriers for holes were compared with 18 photoemission values from three groups, mostly of simple oxides on GaN. A change of insulator within one group's values was 0.63 eV off, against 1.03 eV for predicting no change, but among the metal oxides alone it was hardly better than predicting no change. Barriers for electrons failed the same check (1.6 eV off, no better than no change), and oxynitrides, the interface's own dipole and the other properties are unchecked.", "properties": {"barrier for holes": {"bar": "missed, with an error in a change of 0.63 eV, where 0.5 was allowed and predicting no change gives 1.03", "least_change_taken_as_resolved": "0.65 eV"}}, "failed": {"barrier for electrons": "an error in a change of 1.63 eV, against a bar of 0.50 and 1.60 for predicting no change"}}, "known_limit": "Against 12 measured cases on GaN and SiC, ten of this method's conduction edges were within about 0.8 eV, as often high as low. MgO's was about 3 eV too low, and that of an oxide of Al and Ti 1.5 eV too high. So a change in the barrier for electrons between insulators was no better than predicting none.", "caveats": ["By our own rule, a cell is partly crystallised if its cations' strongest Bragg peak is over half a perfect crystal's. Glassy ones have 0.15 to 0.4 of it, and some lie between.", "The hybrid's gaps of these glasses can miss those of real films by about 2 eV either way. Silica's is 9.9 eV against a measured 8.9 (Afanas'ev and Stesmans, 2000), and MgO's barriers on GaN are 2.3 eV for holes and 0.1 for electrons, against a measured 1.2 and 2.8 (Supardan and colleagues, 2019)."], "quench_ps": 13.8, "partly_crystallised": false, "density_g_cm3": 4.249, "optical_permittivity_zz": 4.83, "gap_ev": {"r2scan": 2.894, "hse06": 3.691, "dielectric_dependent_pbe0": 4.096, "dielectric_dependent_pbe0_with_vibrations": 4.15}, "cations": {"Sc": {"anions_around": 5.37, "median_bond_angstrom": 2.124}, "Y": {"anions_around": 6.0, "median_bond_angstrom": 2.321}}, "largest_force_left_ev_angstrom": 0.03, "structure_from_learned_potential": {"lattice_angstrom": [[11.425, 0.0, 0.0], [0.0, 11.425, 0.0], [0.0, 0.0, 11.425]], "sites_fractional": [["O", 0.2484, 0.3655, 0.9125], ["O", 0.5705, 0.6579, 0.9759], ["O", 0.8359, 0.5361, 0.5441], ["Y", 0.8791, 0.1399, 0.4235], ["N", 0.1082, 0.5915, 0.6537], ["O", 0.596, 0.4759, 0.5783], ["Y", 0.3243, 0.8996, 0.189], ["Y", 0.6947, 0.9054, 0.5903], ["Sc", 0.3671, 0.2084, 0.111], ["O", 0.5444, 0.9153, 0.9181], ["Sc", 0.9295, 0.695, 0.9587], ["O", 0.0895, 0.5548, 0.9237], ["N", 0.0438, 0.0452, 0.4903], ["Y", 0.9556, 0.7163, 0.6821], ["Y", 0.8747, 0.87, 0.1715], ["O", 0.8639, 0.6082, 0.8065], ["Sc", 0.8767, 0.9885, 0.8761], ["Y", 0.423, 0.4208, 0.5168], ["O", 0.4676, 0.2222, 0.2475], ["O", 0.8838, 0.2831, 0.5507], ["Sc", 0.7069, 0.4662, 0.4254], ["Sc", 0.1899, 0.1326, 0.4479], ["Sc", 0.4049, 0.3188, 0.8422], ["Y", 0.6549, 0.2969, 0.9201], ["N", 0.5117, 0.9895, 0.6727], ["N", 0.954, 0.0225, 0.058], ["Sc", 0.182, 0.406, 0.3178], ["O", 0.0183, 0.324, 0.0096], ["O", 0.4236, 0.039, 0.0847], ["N", 0.7831, 0.7858, 0.0113], ["Sc", 0.5541, 0.6637, 0.5256], ["O", 0.5066, 0.8512, 0.2104], ["O", 0.1979, 0.0799, 0.009], ["O", 0.2816, 0.0465, 0.5698], ["Y", 0.5746, 0.1609, 0.3947], ["N", 0.7118, 0.0343, 0.4472], ["Sc", 0.1737, 0.4423, 0.0515], ["N", 0.0264, 0.8287, 0.8391], ["O", 0.3284, 0.6027, 0.8619], ["Sc", 0.4104, 0.5987, 0.2682], ["N", 0.996, 0.7842, 0.3205], ["N", 0.7473, 0.7613, 0.2808], ["O", 0.726, 0.3087, 0.1001], ["Y", 0.0816, 0.1458, 0.1613], ["Sc", 0.2072, 0.6504, 0.5208], ["Sc", 0.643, 0.8907, 0.3286], ["Sc", 0.9444, 0.4453, 0.8916], ["N", 0.4733, 0.3245, 0.0228], ["O", 0.1674, 0.822, 0.5407], ["O", 0.5479, 0.8297, 0.4791], ["Y", 0.355, 0.987, 0.8989], ["O", 0.8097, 0.5251, 0.2949], ["Sc", 0.581, 0.9524, 0.0883], ["Sc", 0.9095, 0.2414, 0.7159], ["N", 0.3861, 0.6462, 0.5768], ["N", 0.9963, 0.0944, 0.7826], ["O", 0.3046, 0.554, 0.118], ["Y", 0.117, 0.9724, 0.6771], ["O", 0.7402, 0.1176, 0.932], ["O", 0.8567, 0.536, 0.0356], ["O", 0.5549, 0.5677, 0.381], ["O", 0.2815, 0.7384, 0.2942], ["Sc", 0.0902, 0.9224, 0.9916], ["Sc", 0.4528, 0.531, 0.0036], ["O", 0.3484, 0.4211, 0.6975], ["O", 0.8007, 0.3595, 0.8094], ["O", 0.6074, 0.6802, 0.7118], ["Y", 0.0133, 0.4367, 0.5511], ["O", 0.2591, 0.8438, 0.014], ["Sc", 0.448, 0.5797, 0.7415], ["Y", 0.704, 0.6368, 0.1299], ["O", 0.5399, 0.5222, 0.1609], ["Y", 0.895, 0.3983, 0.1754], ["O", 0.4517, 0.2342, 0.518], ["O", 0.84, 0.782, 0.5456], ["O", 0.1983, 0.0231, 0.2898], ["Y", 0.3766, 0.8677, 0.5982], ["Sc", 0.807, 0.1351, 0.1121], ["O", 0.2179, 0.2926, 0.1729], ["N", 0.0419, 0.3597, 0.748], ["Sc", 0.6597, 0.7777, 0.8742], ["N", 0.9215, 0.2114, 0.2431], ["Sc", 0.4184, 0.1346, 0.658], ["O", 0.1102, 0.5481, 0.409], ["O", 0.3075, 0.159, 0.8019], ["O", 0.6622, 0.319, 0.3497], ["O", 0.5379, 0.2045, 0.7932], ["O", 0.0718, 0.4822, 0.1925], ["Sc", 0.0977, 0.9003, 0.4], ["Sc", 0.2111, 0.7416, 0.8637], ["Y", 0.1276, 0.2126, 0.8752], ["Sc", 0.5744, 0.3491, 0.1847], ["O", 0.1456, 0.3041, 0.4523], ["Sc", 0.1842, 0.4816, 0.7759], ["Y", 0.1153, 0.6677, 0.2236], ["O", 0.0347, 0.7727, 0.0812], ["N", 0.7109, 0.0105, 0.1919], ["O", 0.338, 0.4684, 0.3539], ["Y", 0.7208, 0.5136, 0.7152], ["Sc", 0.8619, 0.6905, 0.3942], ["O", 0.5456, 0.4563, 0.8359], ["Sc", 0.6196, 0.0364, 0.812], ["N", 0.7483, 0.918, 0.7762], ["N", 0.273, 0.8722, 0.7675]]}, "structure_after_r2scan": {"lattice_angstrom": [[11.156, 0.409, 0.268], [0.409, 11.235, -0.305], [0.268, -0.305, 11.643]], "sites_fractional": [["O", 0.2389, 0.3591, 0.9036], ["O", 0.5672, 0.6628, 0.9598], ["O", 0.8373, 0.5263, 0.5924], ["Y", 0.8602, 0.1308, 0.4117], ["N", 0.108, 0.5948, 0.6641], ["O", 0.5964, 0.4578, 0.5785], ["Y", 0.3626, 0.9158, 0.1853], ["Y", 0.6789, 0.8979, 0.5849], ["Sc", 0.3983, 0.2516, 0.1442], ["O", 0.5389, 0.9295, 0.9334], ["Sc", 0.9208, 0.6985, 0.9495], ["O", 0.0695, 0.5538, 0.9139], ["N", 0.0427, 0.049, 0.4838], ["Y", 0.9108, 0.7078, 0.6765], ["Y", 0.8936, 0.8762, 0.1709], ["O", 0.8131, 0.6345, 0.8197], ["Sc", 0.8727, 0.9708, 0.8799], ["Y", 0.4211, 0.4006, 0.4851], ["O", 0.4733, 0.3208, 0.2799], ["O", 0.8692, 0.2847, 0.5478], ["Sc", 0.7515, 0.4107, 0.4771], ["Sc", 0.196, 0.1372, 0.4531], ["Sc", 0.4108, 0.3115, 0.8372], ["Y", 0.6534, 0.2906, 0.9458], ["N", 0.4955, 0.97, 0.694], ["N", 0.9714, 0.0276, 0.0576], ["Sc", 0.1545, 0.4279, 0.3208], ["O", 0.0206, 0.3289, 0.0142], ["O", 0.471, 0.0821, 0.1672], ["N", 0.7713, 0.8219, 0.0086], ["Sc", 0.5558, 0.6385, 0.5199], ["O", 0.5526, 0.8439, 0.1888], ["O", 0.2124, 0.074, 0.9947], ["O", 0.277, 0.0356, 0.5711], ["Y", 0.5686, 0.144, 0.3478], ["N", 0.6903, 0.0275, 0.4538], ["Sc", 0.1743, 0.4364, 0.053], ["N", 0.0034, 0.8187, 0.8273], ["O", 0.3071, 0.5953, 0.8509], ["Sc", 0.4016, 0.5991, 0.2698], ["N", 0.0255, 0.797, 0.3004], ["N", 0.7775, 0.7496, 0.2685], ["O", 0.7334, 0.3226, 0.1174], ["Y", 0.1052, 0.1415, 0.163], ["Sc", 0.1995, 0.6354, 0.5126], ["Sc", 0.656, 0.8747, 0.3294], ["Sc", 0.9358, 0.4383, 0.9041], ["N", 0.4634, 0.3334, 0.0094], ["O", 0.1735, 0.8126, 0.5294], ["O", 0.5498, 0.8069, 0.4705], ["Y", 0.3574, 0.9778, 0.8718], ["O", 0.7848, 0.4892, 0.3257], ["Sc", 0.6305, 0.9708, 0.0828], ["Sc", 0.9044, 0.2343, 0.7145], ["N", 0.3784, 0.6384, 0.5733], ["N", 0.9844, 0.0916, 0.7888], ["O", 0.3039, 0.5539, 0.1169], ["Y", 0.0959, 0.9669, 0.6605], ["O", 0.7179, 0.0981, 0.9658], ["O", 0.8448, 0.5461, 0.0375], ["O", 0.5296, 0.5336, 0.3777], ["O", 0.3031, 0.7632, 0.2859], ["Sc", 0.1081, 0.9158, 0.9735], ["Sc", 0.4549, 0.5348, 0.9977], ["O", 0.3509, 0.4023, 0.6836], ["O", 0.7967, 0.3515, 0.8267], ["O", 0.5893, 0.675, 0.7029], ["Y", 0.0162, 0.4271, 0.5676], ["O", 0.2569, 0.8447, 0.054], ["Sc", 0.4315, 0.5631, 0.7268], ["Y", 0.6838, 0.6733, 0.1152], ["O", 0.5441, 0.5435, 0.154], ["Y", 0.9007, 0.413, 0.178], ["O", 0.4256, 0.2041, 0.4858], ["O", 0.8391, 0.7713, 0.5216], ["O", 0.2201, 0.0354, 0.2943], ["Y", 0.3685, 0.8502, 0.5988], ["Sc", 0.8259, 0.1472, 0.1277], ["O", 0.2184, 0.3074, 0.1739], ["N", 0.0388, 0.3469, 0.748], ["Sc", 0.6575, 0.7737, 0.8638], ["N", 0.9392, 0.225, 0.249], ["Sc", 0.4192, 0.1248, 0.6412], ["O", 0.0497, 0.5513, 0.427], ["O", 0.3164, 0.1556, 0.7905], ["O", 0.6842, 0.2844, 0.3776], ["O", 0.5604, 0.2032, 0.7849], ["O", 0.0682, 0.5175, 0.1889], ["Sc", 0.1295, 0.8985, 0.3872], ["Sc", 0.1708, 0.7137, 0.7982], ["Y", 0.1282, 0.2014, 0.8735], ["Sc", 0.6232, 0.4109, 0.2541], ["O", 0.1565, 0.3159, 0.451], ["Sc", 0.1816, 0.4617, 0.7751], ["Y", 0.158, 0.7027, 0.1656], ["O", 0.0322, 0.7764, 0.0535], ["N", 0.7349, 0.0268, 0.2171], ["O", 0.2901, 0.5132, 0.3762], ["Y", 0.6998, 0.5053, 0.7379], ["Sc", 0.9039, 0.685, 0.3743], ["O", 0.534, 0.4553, 0.8355], ["Sc", 0.6158, 0.0339, 0.8166], ["N", 0.7521, 0.9093, 0.7636], ["N", 0.2459, 0.8706, 0.7691]]}, "run_times": ["r²SCAN and HSE06 on the channel's crystal in our DFT code (4 atoms): 11 s on 16 vCPUs (Intel Xeon).", "melt, quench and vibrations of the glass with PET-MAD, 6 runs (104 atoms): 1,626 to 2,167 s each on 4 vCPUs (AMD EPYC).", "r²SCAN relaxation of the glass in our DFT code, 6 runs (104 atoms): 159 to 746 s each on 16 vCPUs (Intel Xeon).", "levels of the glass in our DFT code, once with HSE06 and twice with dielectric-dependent PBE0, 6 runs (104 atoms): 358 to 598 s each on 16 vCPUs (Intel Xeon).", "melt and quench of the insulator on the channel with PET-MAD, 10 runs (291 atoms): 619 to 1,644 s each on 16 vCPUs (AMD EPYC, Intel Xeon).", "r²SCAN relaxation of the stack in our DFT code, 10 runs (381 atoms): 455 to 1,761 s each on 16 vCPUs (Intel Xeon)."]}